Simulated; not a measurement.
{"material": "amorphous Co₆₀Fe₁₉B₁₆Si₅", "nominal_atomic_percent": {"B": 16.0, "Co": 60.0, "Fe": 19.0, "Si": 5.0}, "how_its_cells_were_made": "The learned potential PET-OMat-S 1.0 cooled 4 melts of about 100 atoms (starting temperature 2600 to 2700 K) at 73 to 75 K/ps, with its pressure corrected to DFT's, to 45% of their starting temperature, and then to 300 K in a few ps. VASP, in r²SCAN at one k-point, with collinear spin from a ferromagnetic start, then relaxed each glass's atoms and volume at 0 K. So fast a quench leaves more disorder than a real glass has, and the composition may really crystallise or unmix.", "cell": "Number 1 of 4. One cell's values scatter about the glass's.", "atoms_in_the_cell": {"B": 16, "Co": 60, "Fe": 19, "Si": 5}, "structure": {"method": "A learned potential's quench, relaxed in r²SCAN by VASP.", "cubic_cell_side_angstrom": 10.074, "positions_angstrom": {"B": [[6.42, 9.18, 0.69], [6.59, 6.37, 2.29], [4.31, 5.47, 0.62], [1.68, 2.1, 3.55], [6.84, 4.63, 8.64], [9.11, 6.23, 5.41], [1.0, 0.75, 6.05], [3.95, 0.52, 3.14], [6.22, 3.15, 1.4], [8.76, 4.61, 2.88], [1.9, 8.74, 0.82], [4.09, 2.37, 5.95], [6.72, 7.5, 10.07], [3.92, 4.66, 4.11], [6.04, 7.94, 3.32], [9.6, 6.92, 0.02]], "Co": [[0.97, 7.98, 9.28], [4.57, 3.5, 9.92], [0.48, 5.36, 9.36], [6.62, 2.7, 9.22], [2.49, 1.76, 0.2], [1.33, 9.09, 7.06], [4.71, 1.06, 9.26], [3.28, 8.38, 5.69], [8.22, 3.57, 0.88], [5.71, 9.79, 2.53], [4.37, 1.81, 1.57], [0.64, 0.18, 0.21], [9.58, 2.8, 6.17], [9.35, 7.48, 7.68], [8.82, 1.45, 9.88], [7.61, 8.32, 2.11], [8.25, 8.06, 5.73], [0.01, 8.26, 1.62], [4.99, 0.46, 4.98], [6.82, 1.22, 1.09], [3.1, 0.69, 6.81], [5.84, 8.1, 5.35], [5.24, 6.17, 3.92], [3.24, 7.74, 7.93], [3.28, 6.17, 2.38], [3.97, 8.47, 3.47], [6.3, 5.13, 0.62], [3.19, 5.2, 8.6], [3.22, 4.28, 6.0], [2.73, 6.3, 4.64], [6.82, 4.47, 2.92], [2.12, 4.2, 3.26], [8.24, 4.42, 4.89], [1.82, 2.48, 5.63], [4.96, 8.61, 9.41], [5.91, 2.04, 3.35], [9.24, 0.03, 6.16], [7.32, 3.6, 6.89], [8.52, 6.11, 1.5], [4.85, 9.35, 7.28], [7.49, 1.9, 5.2], [7.98, 6.14, 9.12], [3.65, 2.46, 3.98], [1.27, 6.45, 1.3], [5.6, 3.82, 5.08], [5.62, 1.76, 7.1], [5.2, 7.42, 1.43], [0.09, 6.09, 3.48], [0.27, 4.45, 1.66], [3.75, 9.55, 1.14], [6.85, 7.95, 7.84], [0.51, 2.13, 1.89], [9.29, 5.21, 7.11], [0.8, 1.51, 7.95], [4.53, 4.1, 2.26], [9.99, 1.13, 4.2], [5.15, 4.16, 7.49], [0.07, 3.44, 3.89], [8.84, 3.65, 8.67], [8.45, 8.53, 9.92]], "Fe": [[8.17, 1.56, 7.61], [0.69, 7.53, 5.5], [5.34, 6.24, 8.84], [6.99, 5.96, 6.48], [2.46, 4.24, 0.71], [0.88, 4.97, 5.44], [8.97, 0.27, 1.96], [6.86, 0.09, 8.93], [3.24, 2.65, 8.09], [1.74, 0.19, 2.32], [3.14, 7.18, 0.09], [8.19, 2.42, 2.93], [9.71, 8.87, 3.84], [1.22, 3.9, 7.65], [4.47, 6.32, 6.39], [2.68, 9.8, 9.02], [7.46, 9.84, 4.06], [2.36, 0.2, 4.56], [7.79, 6.69, 3.91]], "Si": [[1.75, 7.93, 3.27], [6.9, 9.95, 6.42], [1.52, 6.37, 7.42], [0.57, 2.97, 9.85], [9.5, 9.72, 8.39]]}}, "density": {"method": "The volume that VASP's r²SCAN gave after the learned potential's quench.", "known_error": "Against 31 measured amorphous metals it was 3% high on average, and its root-mean-square error in a change was 9%.", "g_per_cm3": 7.98}}